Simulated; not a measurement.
{"formula": "C28H26N4S4", "space_group": "P-1", "property": "spin–orbit splittings at the band edges", "method": {"name": "r²SCAN with spin–orbit coupling", "program": "dft", "known_error": "In our tests on 11 semiconductors with no atom heavier than tellurium, r²SCAN's split-off energies were typically 5% under the measured ones (in Carrier and Wei, arXiv:cond-mat/0403409), while its gaps are usually too narrow, and its spin splittings have had only one test against measurement (Sakano et al., arXiv:1205.3005)."}, "notes": ["The bands, and so the gap, were made self-consistent with spin–orbit coupling, with no atom moved.", "The crystal has an inversion, which with time reversal keeps every level twofold, so no band's spins are split.", "Coordinates of k are in the reciprocal axes of the conventional cell."], "caution": "The crystal's structure or ground state is in some doubt; see the notes after the results.", "values": {"r²SCAN_gap_without_the_coupling_eV": 0.9, "r²SCAN_gap_with_the_coupling_eV": 0.9, "valence_top_at": "near k = (−0.5, 0.46, 0.5)", "conduction_bottom_at": "near k = (−0.33, 0.25, 0.25)", "valence_spin_splitting_meV": 0, "valence_spin_splitting_coefficient_α_eV_Å": 0, "conduction_spin_splitting_meV": 0, "conduction_spin_splitting_coefficient_α_eV_Å": 0}, "structure": {"cell": {"a": 5.253, "b": 7.105, "c": 18.061, "alpha": 94.24, "beta": 95.89, "gamma": 111.01}, "sites": [["C", "2i", 0.0266, 0.5033, 0.2642], ["C", "2i", 0.0392, 0.5239, 0.8146], ["C", "2i", 0.1193, 0.0648, 0.9854], ["C", "2i", 0.1781, 0.579, 0.146], ["C", "2i", 0.1891, 0.3377, 0.5171], ["C", "2i", 0.2618, 0.1267, 0.1141], ["C", "2i", 0.2808, 0.1258, 0.6158], ["C", "2i", 0.2949, 0.6472, 0.8542], ["C", "2i", 0.332, 0.171, 0.0414], ["C", "2i", 0.3263, 0.1899, 0.5382], ["C", "2i", 0.4103, 0.9485, 0.7207], ["C", "2i", 0.4423, 0.192, 0.2537], ["C", "2i", 0.4308, 0.9874, 0.6395], ["C", "2i", 0.4645, 0.2259, 0.1735], ["H", "2i", 0.0303, 0.7233, 0.4779], ["H", "2i", 0.0596, 0.0491, 0.6177], ["H", "2i", 0.21, 0.3739, 0.4598], ["H", "2i", 0.1932, 0.8819, 0.7283], ["H", "2i", 0.2243, 0.123, 0.2602], ["H", "2i", 0.2794, 0.4802, 0.5546], ["H", "2i", 0.2502, 0.0545, 0.4969], ["H", "2i", 0.35, 0.2625, 0.6567], ["H", "2i", 0.3521, 0.9421, 0.3678], ["H", "2i", 0.3461, 0.8427, 0.6029], ["H", "2i", 0.452, 0.7401, 0.4633], ["H", "2i", 0.4751, 0.664, 0.7097], ["H", "2i", 0.4971, 0.0926, 0.7574], ["N", "2i", 0.0929, 0.5288, 0.3285], ["N", "2i", 0.3566, 0.6624, 0.1133], ["S", "2i", 0.0717, 0.0479, 0.888], ["S", "2i", 0.335, 0.6556, 0.9522]], "relaxed_in": "r²SCAN+rVV10", "starting_structure": "a measured one from the Crystallography Open Database"}, "ground_state": {"method": "r²SCAN+rVV10", "program": "dft", "energy_above_hull_meV_per_atom": 233, "magnetic_order": "none"}, "notes_on_the_results": {"notes": ["Without the coupling, neither edge is a threefold level that lies clear of the other bands, so no split-off energy is given.", "The remaining notes are on the crystal's structure and ground state.", "In our tests on crystals of molecules, so narrow a gap in r²SCAN+rVV10 was typically 25 to 40% narrower than HSE06's, which may itself be too narrow."]}, "run_times": {"this_property": ["r²SCAN single point, 2 runs (62 atoms): 13 s (20 k-points) and 17 s (70 k-points) on 16 vCPUs (AMD EPYC).", "r²SCAN single point with band energies, 2 runs (62 atoms, 40 k-points): 25 s (bands at 46 k-points) and 29 s (bands at 140 k-points) on 16 vCPUs (AMD EPYC).", "r²SCAN+SOC single point with band energies (62 atoms, 30 k-points, with a search for the band edges over many further k-points): 64 s on 16 vCPUs (AMD EPYC).", "Together these used 39 vCPU-minutes."]}}